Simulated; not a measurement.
{"formula": "MnAl0.5Ir0.5", "space_group": "P4/mmm", "property": "random alloy", "of": {"alloy": "MnAl1-xIrx", "x": 0.5}, "method": {"name": "r²SCAN on a special quasirandom cell of 64 atoms, at 0 K and without the entropy of mixing", "program": "The DFT code, and icet 4.0 for the arrangement", "known_error": "We have no test on such alloys, and in our tests on eight alloys of two metals, the mixing energy missed the measured or fitted one by 17 meV per atom on average, and by 48 in Cu–Au."}, "notes": ["The cell's spins were started in the antiferromagnetic order that was found for MnIr. No other start was tried, so a lower state may exist, and a real alloy's spins may be disordered. The mixing energy is taken from each end member's own lowest state, which for MnAl is antiferromagnetic.", "In our tests on metals, r²SCAN made strong magnets' moments 14% too large on average, and gave moments to many that have no magnetic order, which can also shift a mixing energy.", "The distances are means over each shared site's 12 nearest atoms.", "The formation energy is relative to antiferromagnetic δ-Mn (lower in r²SCAN than its usual form), fcc Al and fcc Ir."], "structure": {"cell": {"a": 2.714, "c": 3.779}, "sites": [["Mn", "1a", 0, 0, 0], [{"Al": 0.5, "Ir": 0.5}, "1d", 0.5, 0.5, 0.5]], "relaxed_in": "r²SCAN", "starting_structure": "one between the relaxed MnAl and MnIr, both begun in the structure of MnAl, which is a calculated one from the Materials Project"}, "values": {"mixing_energy_meV_per_atom": -44.6, "interaction_parameter_eV_per_shared_site": -0.357, "formation_energy_eV_per_atom": -0.442, "net_spin_moment_μB_per_atom": 0.0, "mean_sizes_of_spin_moments_in_atomic_spheres_μB": {"Mn": 3.52}, "density_g_per_cm3": 9.82, "volume_Å3_per_atom": 13.91, "volume_above_vegards_law_percent": 1.4, "mean_nearest_neighbour_distances_Å": {"Mn–Al": 2.71, "Mn–Ir": 2.68, "Al–Al": 2.79, "Al–Ir": 2.66, "Ir–Ir": 2.76}}, "ground_state": {"method": "r²SCAN", "program": "dft", "energy_above_hull_meV_per_atom": 110}, "notes_on_the_results": {"notes": ["Among measured and predicted phases the hull is of Mn3Ir (Pm-3m), MnIr2Al4 (R-3m) and Mn, and lies 155 meV per atom below the end members in this structure, from which the mixing energy is taken.", "The mixing energy takes the end members on the cell's own k-points, and would be −44.5 meV per atom with them on their usual meshes. In our tests on small cells of metals, the k-points left errors of up to 4 meV per atom in the mixing energy.", "The structure is the supercell's average, in MnAl's symmetry, and the atoms lie up to 0.11 Å from its sites. A learned potential took the relaxation's first steps, and DFT finished it."]}, "run_times": {"this_property": ["r²SCAN single point, 12 runs: from 3 s (2 atoms, 2,592 k-points, light settings) to 16 s (8 atoms, 648 k-points, spin-polarised, light settings) on 4 vCPUs, summing to 87 s.", "r²SCAN relaxation, 6 runs (spin-polarised): from 5 s (4 atoms, 9×9×9 k-mesh, 4 steps) to 25 s (4 atoms, 800 k-points, 13 steps) on 4 vCPUs, summing to 86 s.", "r²SCAN single point (4 atoms, 1,600 k-points, spin-polarised, light settings): 16 s on 4 vCPUs (Intel Xeon Platinum 8175M).", "r²SCAN single point with band energies (4 atoms, 3,888 k-points, bands at 355 k-points, spin-polarised): 25 s on 4 vCPUs (Intel Xeon 6975P-C).", "The learned potential PET-OMat, first guess at the structure, which DFT may not use (2 atoms): 12 s on 4 vCPUs (Intel Xeon).", "r²SCAN single point, 27 runs (spin-polarised): from 5 s (2 atoms, 360 k-points) to 22 s (4 atoms, 2,000 k-points) on 4 vCPUs (AMD EPYC), summing to 4.1 min.", "r²SCAN single point, 2 runs (spin-polarised): 18 s (8 atoms, 800 k-points, light settings) and 5.3 min (64 atoms, 5×5×5 k-mesh) on 16 vCPUs (AMD EPYC).", "r²SCAN relaxation, 9 runs (spin-polarised): from 4 s (2 atoms, 1,152 k-points, 2 steps) to 29 s (2 atoms, 3,380 k-points, 10 steps) on 4 vCPUs (AMD EPYC), summing to 2.3 min.", "r²SCAN relaxation, 8 runs (spin-polarised): from 9 s (4 atoms, 3,744 k-points, 5 steps) to 3.5 min (64 atoms, 60 k-points, 6 steps) on 16 vCPUs (AMD EPYC), summing to 5.2 min.", "r²SCAN single point with band energies (4 atoms, 3,744 k-points, bands at 354 k-points, spin-polarised): 10 s on 16 vCPUs (AMD EPYC).", "The learned potential PET-OMat, relaxations of the shaken end members, with the choice of their supercell (64 atoms): 16 s on 4 vCPUs (Intel Xeon).", "icet and the learned potential PET-OMat, search for a special quasirandom structure, and its relaxation to start DFT from (64 atoms): 22 s on 4 vCPUs (Intel Xeon).", "Together these used 3.7 vCPU-hours.", "Its runs, timed or not, include those on its pure end members."]}}